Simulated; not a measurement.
{"formula": "YRhIrB2", "space_group": "I-4m2", "property": "Bader charges", "method": {"name": "r²SCAN, with Bader's analysis of the density", "program": "our DFT code", "known_error": "In our tests on over 100 crystals, our DFT code's and VASP's mean charges of an element differed by 0.01 e in the median, and by about 0.3 e at most, in perchlorates, where our DFT code's match a calculation with all the electrons."}, "notes": ["A Bader charge is not an oxidation state: in a salt it's usually smaller, and in an alloy it also counts how the atoms share the space.", "Our own script averages the atoms' charges, and gives any maximum of the density on a bond between two like atoms of a non-metal or metalloid to those atoms.", "Electrons between the atoms, as in an electride, count as an atom's unless the density has a maximum there.", "The values leave out spin–orbit coupling."], "values": {"mean_charges_e": {"Y": 1.83, "Rh": -0.52, "Ir": -0.91, "B": -0.2}, "mean_basin_volumes_Å3": {"Y": 14.2, "Rh": 16.1, "Ir": 18.6, "B": 10.3}}, "structure": {"cell": {"a": 3.833, "c": 9.445}, "sites": [["Y", "2a", 0, 0, 0], ["Rh", "2c", 0, 0.5, 0.25], ["Ir", "2d", 0, 0.5, 0.75], ["B", "4e", 0, 0, 0.3541]], "relaxed_in": "r²SCAN", "starting_structure": "a calculated one from the Alexandria database"}, "ground_state": {"method": "r²SCAN", "program": "our DFT code", "energy_above_hull_meV_per_atom": 54, "magnetic_order": "none"}, "run_times": {"this_property": ["Our DFT code, r²SCAN single point with Bader charges (5 atoms, 1,600 k-points): 28 s on 4 vCPUs (AMD EPYC)."]}}